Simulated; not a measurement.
{"formula": "CuNbO3Cl", "space_group": "P-1", "property": "orbital make-up of the electronic states", "method": {"name": "r²SCAN+U (U = 3 eV on Cu), with Löwdin's projections of the states", "program": "our DFT code", "known_error": "In our tests on eleven compounds of Cr to Ni, VASP's U, which acts on other orbitals than our DFT code's, gave the d states 1 to 9 points more of the valence edge, in one made the lowest empty state another band's, and moved the d states' centre up by up to 0.4 eV and the anion's p down by up to 0.6 in the five where those were compared, while another choice of orbitals often changes a share by 10 to 60% of itself."}, "notes": ["Our DFT code projects the states on free atoms' orbitals, made orthogonal by Löwdin's method, and our own script averages over energy, so counts and shares are approximate.", "A shell's centre is the mean energy of the middle 80% of its filled states, over all its element's atoms, and its marks are the means around their 10% and 90% points. Its count includes its share of the bonds, so a formally empty shell has one too.", "What a shell has below the lowest energy that is counted, as in the 2s bands of N, O and F, is left out, so its count can be short.", "Energies are from the valence-band top, and states are counted down to −12 eV. A shell may have gaps between its marks, so its centre is a mean and needn't be a level. Weight in a distant band can pull a mark far out, and the centre too.", "The U lowers the filled states of the shell that it acts on and raises the empty ones, so these figures depend on its size.", "The shares of the highest filled and the lowest empty state are means over any states that are degenerate with them. Those within 0.3 eV can differ, since a flatter band nearby can outweigh that state.", "The rest of the states lies in shells that aren't named, such as most elements' outer s, or in no orbital, as between the atoms. Most metals' empty p shells aren't projected on, so their neighbours' counts and shares take in part of that weight.", "The remaining notes are on the crystal's structure and ground state.", "In our tests on ten oxides and oxychlorides of divalent Cu, the gap in r²SCAN with a U missed measured ones by 0.4 eV on average, and was from 1.0 too narrow to 0.4 too wide.", "r²SCAN+U can choose the wrong magnetic order, or give one to a crystal that really has none."], "caution": "The crystal's structure or ground state is in some doubt; see the notes after the results.", "structure": {"cell": {"a": 3.849, "b": 6.68, "c": 7.598, "alpha": 65.16, "beta": 79.75, "gamma": 89.49}, "sites": [["Cu", "2i", 0.1474, 0.2198, 0.3431], ["Nb", "2i", 0.1952, 0.8099, 0.178], ["O", "2i", 0.1243, 0.9107, 0.3748], ["O", "2i", 0.1557, 0.5186, 0.314], ["O", "2i", 0.2784, 0.13, 0.9076], ["Cl", "2i", 0.3059, 0.7004, 0.8571]], "relaxed_in": "r²SCAN+U (U = 3 eV on Cu)", "starting_structure": "a calculated one from the Open Quantum Materials Database"}, "values": {"filled_shells": {"Cu 3d": {"electrons_per_atom": 9.2, "centre_eV": -3.53, "lower_mark_eV": -5.4, "upper_mark_eV": -1.4}, "Nb 4d": {"electrons_per_atom": 2.6, "centre_eV": -3.9, "lower_mark_eV": -5.6, "upper_mark_eV": -1.7}, "O 2p": {"electrons_per_atom": 4.9, "centre_eV": -2.96, "lower_mark_eV": -5.3, "upper_mark_eV": -1.0}, "Cl 3p": {"electrons_per_atom": 5.5, "centre_eV": -2.03, "lower_mark_eV": -4.5, "upper_mark_eV": -0.4}}, "shares_within_0.3_eV_of_the_valence_band_top_percent": {"Cl 3p": 60, "O 2p": 19, "Cu 3d": 18, "Nb 4d": 1, "the rest": 2}, "shares_within_0.3_eV_of_the_conduction_band_bottom_percent": {"Cu 3d": 63, "O 2p": 16, "Cl 3p": 9, "Nb 4d": 6, "the rest": 6}, "shares_of_the_highest_filled_state_percent": {"Cl 3p": 59, "O 2p": 19, "Cu 3d": 19, "Nb 4d": 1, "the rest": 1}, "shares_of_the_lowest_empty_state_percent": {"Cu 3d": 63, "O 2p": 14, "Cl 3p": 10, "Nb 4d": 6, "the rest": 7}}, "ground_state": {"method": "r²SCAN+U", "program": "our DFT code", "energy_above_hull_meV_per_atom": 58, "magnetic_order": "antiferromagnetic"}, "notes_on_the_results": {"notes": ["The remaining notes are on the crystal's structure and ground state.", "The electrons with a U may settle in several states, and this is the lowest that a search found in this cell."]}, "run_times": {"this_property": ["Our DFT code, r²SCAN+U single point with density of states (12 atoms, 112 k-points, 1,080-point k-mesh for the density of states, spin-polarised): 3.6 min on 16 vCPUs (Intel Xeon)."]}}